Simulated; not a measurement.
{"formula": "Ni7Pd5", "space_group": "C2/m", "property": "relaxed structure and formation energy", "method": {"name": "r²SCAN", "program": "dft", "known_error": "On magnetic metals in our tests, it missed measured formation enthalpies by 0.08 eV per atom and volumes by 2% on average. Its competing phases and elements may have used one too. Put on one zero, their energies agreed within 0.13 meV per atom in nine of ten, but about one magnetic run in fifty ended in another state."}, "notes": ["A learned potential took the relaxation's first steps, and DFT finished it. No distortion of lower symmetry was looked for, except any that an order of spins or orbitals brings, so the crystal may be unstable against one.", "The hull is built from a list of measured and predicted phases of these elements, in the same method. Most of those were relaxed by a learned potential and then loosely by DFT, which in a few left the potential's cell as it was.", "In our tests the cohesive energies of 22 transition metals missed by 0.4 eV per atom on average, and a compound carries its elements' errors in proportion.", "The states at the Fermi level are averaged over about 0.1 eV.", "A label such as Ni1 counts that element's sites, in the structure's order.", "The formation energy is relative to ferromagnetic fcc Ni and fcc Pd (ferromagnetic in r²SCAN, unlike the real metal; the moments lower it by about 10 meV per atom).", "Our list of phases has no other structure of this formula, so none was compared.", "r²SCAN can give a metal moments that are too large, or that the real one lacks, and can choose the wrong order."], "structure": {"cell": {"a": 13.344, "b": 2.651, "c": 9.717, "beta": 117.99}, "sites": [["Ni", "2a", 0, 0, 0], ["Ni", "4i", 0.1296, 0, 0.7455], ["Ni", "4i", 0.1661, 0, 0.495], ["Ni", "4i", 0.4705, 0, 0.7446], ["Pd", "2d", 0, 0.5, 0.5], ["Pd", "4i", 0.1994, 0, 0.258], ["Pd", "4i", 0.3404, 0, 0.0082]], "relaxed_in": "r²SCAN", "before_relaxation": {"source": "a calculated one from the Alexandria database", "space_group": "C2/m", "cell": {"a": 13.504, "b": 2.671, "c": 9.81, "beta": 118.24}, "sites": [["Ni", "2a", 0, 0, 0], ["Ni", "4i", 0.1309, 0, 0.7463], ["Ni", "4i", 0.1657, 0, 0.4933], ["Ni", "4i", 0.4693, 0, 0.7461], ["Pd", "2d", 0, 0.5, 0.5], ["Pd", "4i", 0.2009, 0, 0.2585], ["Pd", "4i", 0.3402, 0, 0.0083]]}}, "values": {"formation_energy_eV_per_atom": 0.056, "energy_above_hull_meV_per_atom": 68, "cohesive_energy_eV_per_atom": 4.37, "band_gap_eV": 0.0, "states_at_fermi_level_per_eV_per_atom": 0.92, "unenhanced_sommerfeld_coefficient_mJ_per_K2_per_mol_of_atoms": 2.16, "density_g_per_cm3": 10.32, "volume_Å3_per_atom": 12.65, "magnetic_order": "ferromagnetic", "kind_of_order_is_decided_in_this_method": true, "net_moment_μB_per_formula_unit": 7.44, "dimensions_of_bonding": 3, "is_polar": false, "nearest_neighbours_Å": {"Ni–Ni": 2.5, "Ni–Pd": 2.54}, "neighbours": {"Ni1": "6 Pd (4 at 2.54 and 2 at 2.67 Å) and 6 Ni (2 at 2.65 and 4 at 2.67 Å) [cuboctahedron]", "Ni2": "5 Ni (2 at 2.50, 2 at 2.65 and 1 at 2.70 Å) and 7 Pd at 2.56 to 2.77 Å [anticuboctahedron]", "Ni3": "5 Pd (1 at 2.54, 2 at 2.59 and 2 at 2.60 Å) and 7 Ni at 2.55 to 2.70 Å [cuboctahedron]", "Ni4": "8 Ni at 2.50 to 2.67 Å and 4 Pd (1 at 2.54, 1 at 2.58 and 2 at 2.62 Å) [anticuboctahedron]", "Pd1": "10 Ni (4 at 2.56, 2 at 2.58 and 4 at 2.60 Å) and 2 Pd at 2.65 Å [cuboctahedron]", "Pd2": "8 Ni at 2.54 to 2.67 Å and 4 Pd (2 at 2.65 and 2 at 2.73 Å) [anticuboctahedron]", "Pd3": "6 Ni (3 at 2.54, 2 at 2.60 and 1 at 2.77 Å) and 6 Pd (2 at 2.65, 2 at 2.69 and 2 at 2.73 Å) [cuboctahedron]"}, "lowest_mixture_of_other_formulas": [{"formula": "NiPd3", "space_group": "P4/mmm", "share_of_atoms": 0.556, "formation_energy_eV_per_atom": -0.023, "structure_is_by_analogy": true}, {"formula": "Ni", "share_of_atoms": 0.444}], "energy_above_that_mixture_meV_per_atom": 68}, "run_times": {"relaxation_and_ground_state": ["The learned potential PET-OMat, first guess at the structure, which DFT may not use (12 atoms): 9 s on 4 vCPUs (AMD EPYC).", "r²SCAN single point, 18 runs: from 17 s (12 atoms, 300 k-points, light settings) to 5.0 min (24 atoms, 150 k-points, spin-polarised, light settings) on 4 vCPUs, summing to 38 min.", "r²SCAN single point, 10 runs (spin-polarised, light settings): from 10 s (12 atoms, 300 k-points) to 76 s (24 atoms, 192 k-points) on 16 vCPUs (AMD EPYC), summing to 6.4 min.", "r²SCAN single point, 2 runs (24 atoms, 200 k-points, spin-polarised, light settings): 4 s each on one H100 GPU.", "r²SCAN relaxation (12 atoms, 240 k-points, spin-polarised, 5 steps): 93 s on 4 vCPUs (Intel Xeon 6975P-C).", "r²SCAN relaxation, 3 runs (spin-polarised): from 47 s (12 atoms, 576 k-points, 4 steps) to 1.7 min (24 atoms, 150 k-points, 6 steps) on 16 vCPUs, summing to 3.4 min.", "r²SCAN single point, with its SCF unconverged (12 atoms, 300 k-points, spin-polarised, light settings): 18 min on 4 vCPUs (Intel Xeon Platinum 8259CL).", "r²SCAN single point, with its SCF unconverged (24 atoms, 200 k-points, spin-polarised, light settings): 3.0 min on 16 vCPUs (AMD EPYC).", "r²SCAN single point, 6 runs (spin-polarised, light settings): from 32 s (12 atoms, 300 k-points) to 19 min (24 atoms, 150 k-points) on 16 vCPUs, summing to 46 min.", "r²SCAN single point, 2 runs (spin-polarised, light settings): 3.9 min (12 atoms, 300 k-points) and 6.6 min (24 atoms, 150 k-points) on 4 vCPUs (Intel Xeon).", "r²SCAN single point, 5 runs (24 atoms, spin-polarised, light settings): from 34 s to 4.1 min (both of those: 200 k-points) on one H100 GPU, summing to 14 min.", "r²SCAN single point (24 atoms, 200 k-points, spin-polarised, light settings): 4.2 min on 32 vCPUs (AMD EPYC).", "r²SCAN single point with band energies (12 atoms, 576 k-points, bands at 212 k-points, spin-polarised): 3.1 min on 4 vCPUs (Intel Xeon 6975P-C).", "r²SCAN single point with band energies (12 atoms, 576 k-points, bands at 212 k-points, spin-polarised): 42 s on 16 vCPUs (AMD EPYC).", "Together these used 23 vCPU-hours and 14 min of an H100."]}}